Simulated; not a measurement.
{"material": "amorphous SiO₂/largely crystalline HfO₂ with an oxide layer of 75% W and 25% Sr", "family": "dipole layers between amorphous silica and largely crystalline hafnia", "design": {"dopant": "W", "codopant": "Sr", "share": 25}, "added_cations_1e14_per_cm2": {"Sr": 1.81, "W": 5.44}, "method": "Learned potentials made this structure. NEP89 quenched the two films, and PET-MAD relaxed them, and then, with every mass set to 25 u, melted the middle of the stack at 5000 K, held it at 3200 K for 4.5 ps, cooled it to 1400 K in 9 ps and then to 100 K, and relaxed it. r²SCAN at 500 eV (PAW, Γ point, dipole correction) then relaxed it for up to 12 steps, towards 0.12 eV/Å. Atoms tagged 0 stayed where the potentials put them, and those tagged 2 moved as one body. The undoped stacks' and crystalline oxides' values were calculated beforehand in the DFT code, with the same PAW files. A threshold shift is the vacuum step of a blank, which is the same stack with a layer of HfO₂, less this stack's.", "check_against_measurements": "This method missed its check: for six elements, differences between mean shifts were 0.32 V off, where 0.25 was allowed and predicting no change gives 0.44. That supports a large change's direction, and not its size. The other quantities are unchecked. Measured with Sr alone, in other stacks: the most negative of five caps of unknown dose (Kirsch et al., Applied Physics Letters, 2008), whose shifts were 0.25 to 0.6 V in size (Sivasubramani et al., VLSI Symposium 2007). No measured shift was compared for W.", "limits": "There is no silicon channel, gate metal or fixed charge, and the layer was put at the interface by hand. The potentials have no explicit long-range electrostatics. PET-MAD's energies favour large dipoles more than r²SCAN's do, so it probably exaggerates differences between layers. The slab's free faces can set its gap. The melt's height is fixed by an assumed volume for each oxide, which the added thickness mostly repeats.", "note": "This is one small glass. Its step scatters from glass to glass by 0.6 to 1.2 V, depending on the layer, so only the mean of many is a prediction. A state's shares are as the DFT code divides it among the atoms, and another division would give other shares.", "zero_of_the_shifts": "The blank only adds HfO₂ to HfO₂, which should shift nothing, yet its vacuum step lies 0.26 ± 0.05 V from that of the stack with no layer, for an unknown cause. So the zero of these shifts is unsure by about that much, and those from the blank were mostly more negative than the measured ones.", "threshold_shift_of_all_cells_V": {"mean": -0.501, "standard_error": 0.077, "cells": 128, "mean_from_the_stack_with_no_layer": -0.236}, "r2SCAN": {"vacuum_step_hafnia_less_silica_eV": -0.744, "slab_gap_eV": 2.761, "highest_filled_state_shares": {"O": 0.96, "Si": 0.0, "Hf": 0.04, "W": 0.0, "Sr": 0.0}, "lowest_empty_state_shares": {"O": 0.37, "Si": 0.03, "Hf": 0.01, "W": 0.6, "Sr": 0.0}, "threshold_shift_V": -0.024, "largest_force_left_eV_per_angstrom": 0.188, "dopants": {"Sr": {"effective_coordination_number": 5.61, "oxygen_bond_angstrom": 2.592, "share_of_its_oxygens_on_Si": 0.08, "share_of_its_oxygens_on_Hf": 0.69}, "W": {"effective_coordination_number": 4.44, "oxygen_bond_angstrom": 1.829, "share_of_its_oxygens_on_Si": 0.19, "share_of_its_oxygens_on_Hf": 0.5}}, "Si_O_Si_bridges": 45, "oxygens_on_one_Si": 6, "O_O_bonds": 0}, "structure_from_the_learned_potentials": {"cell_angstrom": [10.5, 10.5, 31.0], "elements": "O Si Si O O Si Si O O Si O O O O O O Si Si O O O O O Si O O O O O Si O O Si Si Si O O O O O Si O Si O O Si O Si O O O O O O Si Si Si O Si O Si O O O O O Si Si Si O O O O O Hf O O O O O Hf O Hf O Hf O O O O Hf O O O O O Hf O Hf Hf O Hf O O Hf Hf O O O O Hf O O Hf O O Hf Hf O Hf Hf O Hf Hf O O O Hf O O O O Hf O Hf O O Hf Hf O O O O O O O W O W O O O O Sr W O O O O O O O O W O O O W O W O Sr O", "tags": "1000100101101101111100110000111110100111001011001001100111001011001001112222122121212212112222211222212112121122122112121111112121122112221111111111111111111111111111111111", "positions_angstrom": [[1.365, 3.434, 11.078], [0.858, 0.258, 6.869], [0.683, 7.931, 6.521], [0.767, 7.976, 8.151], [6.371, 5.827, 14.503], [5.648, 7.048, 6.776], [1.409, 3.101, 6.934], [4.886, 4.485, 12.546], [6.904, 7.275, 5.723], [3.845, 0.918, 11.884], [0.002, 9.762, 12.384], [8.52, 2.298, 8.396], [8.448, 5.53, 18.112], [5.086, 10.404, 11.546], [2.857, 6.079, 8.241], [2.582, 0.052, 12.451], [2.459, 6.618, 12.343], [7.143, 4.41, 14.573], [8.866, 7.846, 11.522], [1.863, 9.003, 10.502], [10.346, 3.455, 6.676], [1.143, 9.414, 5.987], [4.552, 1.824, 13.0], [9.262, 9.389, 11.338], [4.306, 6.373, 6.12], [8.108, 4.556, 7.175], [7.948, 8.412, 7.808], [8.141, 2.042, 5.923], [7.952, 10.287, 11.699], [7.711, 2.631, 9.764], [9.214, 5.343, 11.75], [2.297, 6.337, 10.743], [5.201, 5.981, 11.871], [8.178, 8.204, 6.187], [6.545, 0.041, 10.887], [1.36, 10.481, 8.392], [1.685, 6.778, 5.993], [3.24, 1.646, 10.531], [6.507, 9.332, 9.812], [4.055, 6.842, 12.666], [8.206, 0.493, 6.477], [6.148, 6.028, 7.924], [9.01, 3.823, 12.256], [6.993, 0.261, 7.572], [1.697, 5.365, 12.99], [1.586, 9.374, 12.059], [1.627, 2.932, 8.521], [8.802, 3.104, 7.0], [9.916, 9.552, 9.867], [5.395, 8.51, 7.505], [6.852, 3.969, 9.426], [8.759, 2.856, 10.979], [4.811, 6.147, 10.296], [9.749, 0.4, 6.991], [2.838, 5.842, 6.647], [2.421, 2.938, 9.954], [8.216, 6.433, 11.112], [6.76, 6.374, 11.844], [6.639, 9.308, 8.24], [1.596, 1.596, 6.301], [1.342, 3.812, 12.665], [2.412, 4.269, 6.361], [1.881, 8.5, 17.023], [6.668, 1.484, 10.186], [9.667, 7.594, 5.998], [8.064, 9.692, 5.482], [3.371, 5.687, 9.712], [0.899, 9.18, 9.242], [7.376, 5.182, 8.492], [8.205, 6.154, 9.509], [10.329, 3.435, 13.105], [3.528, 4.087, 9.77], [4.508, 6.546, 23.707], [4.178, 8.296, 25.518], [3.03, 10.046, 25.092], [6.987, 4.796, 25.471], [0.658, 3.348, 19.546], [9.431, 8.299, 25.515], [7.03, 10.05, 23.512], [9.957, 9.458, 19.411], [0.366, 1.297, 23.985], [8.32, 8.831, 21.346], [5.623, 4.796, 23.993], [7.112, 7.9, 17.73], [3.033, 3.046, 25.089], [1.735, 4.802, 25.468], [5.859, 1.534, 21.852], [7.036, 6.54, 23.51], [6.265, 3.11, 19.768], [8.359, 7.877, 19.448], [4.506, 3.046, 23.698], [4.504, 10.049, 23.707], [9.757, 6.55, 23.702], [1.733, 1.297, 25.458], [9.43, 4.802, 25.518], [9.988, 9.998, 21.317], [0.565, 8.332, 21.871], [8.286, 6.547, 25.095], [5.621, 1.299, 23.996], [9.428, 1.292, 25.513], [8.284, 3.048, 25.1], [2.094, 9.503, 19.764], [1.78, 3.05, 23.505], [1.444, 3.007, 21.404], [6.668, 4.957, 18.953], [7.036, 3.047, 23.513], [3.354, 7.478, 21.3], [9.756, 3.051, 23.709], [0.407, 1.285, 21.855], [1.34, 6.433, 21.267], [9.75, 10.047, 23.697], [6.989, 8.296, 25.463], [6.148, 7.013, 16.115], [1.78, 10.044, 23.504], [1.785, 6.546, 23.505], [7.06, 9.94, 17.305], [7.454, 2.789, 21.446], [4.175, 1.301, 25.517], [6.692, 10.157, 21.234], [3.032, 6.546, 25.093], [3.048, 2.029, 20.888], [4.365, 3.409, 20.641], [5.202, 6.438, 21.32], [2.871, 4.639, 21.274], [0.391, 4.786, 21.903], [3.512, 0.083, 17.48], [0.371, 4.801, 23.99], [7.244, 9.827, 19.312], [1.737, 8.299, 25.462], [10.084, 6.845, 19.98], [8.529, 4.114, 20.231], [8.284, 10.046, 25.094], [6.986, 1.301, 25.472], [0.793, 8.076, 18.718], [5.612, 8.413, 21.748], [4.177, 4.792, 25.512], [0.37, 8.3, 23.987], [5.618, 8.298, 23.993], [2.459, 2.968, 13.434], [4.766, 10.373, 20.269], [6.918, 6.572, 20.199], [6.043, 1.334, 17.292], [8.342, 1.036, 21.271], [5.715, 4.564, 21.914], [0.199, 4.919, 17.352], [4.31, 1.676, 17.259], [3.564, 4.646, 15.074], [3.724, 8.939, 20.152], [1.978, 6.61, 19.325], [9.822, 7.606, 17.44], [4.737, 5.344, 19.655], [3.857, 2.983, 18.417], [3.157, 5.376, 17.538], [9.702, 4.028, 18.706], [4.276, 8.192, 18.67], [8.973, 2.72, 17.904], [8.2, 7.212, 15.518], [8.606, 10.122, 16.297], [3.814, 2.148, 15.656], [5.804, 5.412, 17.223], [1.745, 7.98, 12.869], [7.714, 3.79, 13.191], [4.276, 3.473, 13.997], [4.015, 7.174, 15.963], [5.953, 3.319, 14.896], [5.478, 9.186, 16.147], [3.534, 8.905, 16.29], [0.239, 6.473, 15.181], [9.437, 6.079, 16.253], [2.936, 9.57, 14.847], [10.311, 8.996, 15.19], [8.441, 4.59, 15.565]]}, "structure_after_r2SCAN": {"cell_angstrom": [10.5, 10.5, 31.0], "elements": "O Si Si O O Si Si O O Si O O O O O O Si Si O O O O O Si O O O O O Si O O Si Si Si O O O O O Si O Si O O Si O Si O O O O O O Si Si Si O Si O Si O O O O O Si Si Si O O O O O Hf O O O O O Hf O Hf O Hf O O O O Hf O O O O O Hf O Hf Hf O Hf O O Hf Hf O O O O Hf O O Hf O O Hf Hf O Hf Hf O Hf Hf O O O Hf O O O O Hf O Hf O O Hf Hf O O O O O O O W O W O O O O Sr W O O O O O O O O W O O O W O W O Sr O", "tags": "1000100101101101111100110000111110100111001011001001100111001011001001112222122121212212112222211222212112121122122112121111112121122112221111111111111111111111111111111111", "positions_angstrom": [[1.396, 3.359, 11.115], [0.858, 0.258, 6.869], [0.683, 7.931, 6.521], [0.767, 7.976, 8.151], [6.429, 5.712, 14.647], [5.648, 7.048, 6.776], [1.409, 3.101, 6.934], [4.866, 4.447, 12.61], [6.904, 7.275, 5.723], [3.831, 0.869, 11.878], [-0.003, 9.712, 12.387], [8.52, 2.298, 8.396], [8.562, 5.053, 18.158], [5.089, 10.379, 11.542], [2.857, 6.079, 8.241], [2.584, -0.0, 12.482], [2.479, 6.585, 12.329], [7.162, 4.279, 14.588], [8.832, 7.834, 11.53], [1.855, 8.991, 10.507], [10.346, 3.455, 6.676], [1.143, 9.414, 5.987], [4.521, 1.806, 12.973], [9.258, 9.368, 11.34], [4.306, 6.373, 6.12], [8.108, 4.556, 7.175], [7.948, 8.412, 7.808], [8.141, 2.042, 5.923], [7.955, 10.277, 11.7], [7.713, 2.632, 9.766], [9.23, 5.332, 11.746], [2.305, 6.335, 10.726], [5.198, 5.917, 11.894], [8.178, 8.204, 6.187], [6.549, 0.035, 10.892], [1.36, 10.481, 8.392], [1.685, 6.778, 5.993], [3.228, 1.584, 10.512], [6.518, 9.332, 9.81], [4.068, 6.825, 12.655], [8.206, 0.493, 6.477], [6.148, 6.028, 7.924], [9.021, 3.81, 12.248], [6.993, 0.261, 7.572], [1.766, 5.303, 12.956], [1.578, 9.335, 12.071], [1.627, 2.932, 8.521], [8.802, 3.104, 7.0], [9.912, 9.538, 9.87], [5.395, 8.51, 7.505], [6.852, 3.969, 9.426], [8.779, 2.852, 10.961], [4.82, 6.079, 10.312], [9.749, 0.4, 6.991], [2.838, 5.842, 6.647], [2.422, 2.896, 9.956], [8.207, 6.408, 11.127], [6.759, 6.31, 11.875], [6.639, 9.308, 8.24], [1.596, 1.596, 6.301], [1.362, 3.753, 12.701], [2.412, 4.269, 6.361], [2.004, 8.455, 17.082], [6.676, 1.478, 10.19], [9.667, 7.594, 5.998], [8.064, 9.692, 5.482], [3.373, 5.659, 9.71], [0.899, 9.18, 9.242], [7.376, 5.182, 8.492], [8.195, 6.15, 9.518], [10.33, 3.414, 13.105], [3.517, 4.057, 9.772], [4.562, 6.365, 23.899], [4.232, 8.114, 25.71], [3.084, 9.865, 25.284], [7.041, 4.615, 25.664], [0.792, 3.201, 19.697], [9.485, 8.118, 25.707], [7.084, 9.868, 23.704], [9.914, 9.254, 19.552], [0.42, 1.115, 24.177], [8.407, 8.684, 21.614], [5.676, 4.614, 24.185], [7.398, 7.706, 17.976], [3.086, 2.864, 25.281], [1.789, 4.62, 25.66], [5.902, 1.337, 22.021], [7.09, 6.359, 23.702], [6.315, 2.936, 19.948], [8.375, 7.721, 19.825], [4.56, 2.865, 23.891], [4.558, 9.867, 23.899], [9.811, 6.368, 23.894], [1.787, 1.115, 25.65], [9.484, 4.62, 25.71], [10.064, 9.855, 21.48], [0.622, 8.159, 22.033], [8.34, 6.365, 25.287], [5.675, 1.117, 24.189], [9.482, 1.111, 25.705], [8.338, 2.866, 25.292], [2.016, 9.45, 19.772], [1.834, 2.869, 23.698], [1.505, 2.856, 21.589], [6.794, 4.751, 19.128], [7.09, 2.865, 23.706], [3.47, 7.386, 21.432], [9.81, 2.869, 23.902], [0.466, 1.132, 22.024], [1.379, 6.285, 21.425], [9.804, 9.865, 23.889], [7.043, 8.114, 25.656], [6.354, 6.853, 16.328], [1.834, 9.862, 23.697], [1.839, 6.364, 23.697], [7.237, 9.768, 17.542], [7.498, 2.567, 21.634], [4.229, 1.119, 25.71], [6.689, 9.942, 21.5], [3.086, 6.364, 25.285], [3.108, 1.908, 21.041], [4.412, 3.294, 20.764], [5.305, 6.271, 21.526], [2.903, 4.534, 21.396], [0.439, 4.642, 22.076], [3.68, -0.024, 17.589], [0.425, 4.619, 24.183], [7.186, 9.634, 19.581], [1.791, 8.117, 25.654], [10.136, 6.698, 20.075], [8.637, 3.758, 20.317], [8.338, 9.864, 25.286], [7.04, 1.119, 25.665], [0.779, 7.946, 18.76], [5.845, 8.134, 22.059], [4.231, 4.611, 25.704], [0.424, 8.118, 24.179], [5.672, 8.116, 24.185], [2.434, 2.923, 13.544], [4.665, 9.997, 20.63], [7.056, 6.287, 20.442], [6.182, 1.183, 17.36], [8.388, 0.827, 21.484], [5.742, 4.37, 22.099], [0.253, 4.404, 17.324], [4.454, 1.562, 17.312], [3.609, 4.566, 15.173], [3.587, 8.71, 20.138], [2.088, 6.65, 19.479], [10.242, 7.109, 17.335], [4.839, 5.209, 19.815], [3.99, 2.827, 18.515], [3.325, 5.266, 17.716], [9.781, 3.602, 18.777], [4.334, 8.079, 18.661], [9.204, 2.142, 18.12], [8.355, 6.881, 15.711], [8.783, 9.836, 16.521], [3.915, 2.043, 15.712], [5.93, 5.265, 17.411], [1.741, 7.933, 12.874], [7.699, 3.775, 13.144], [4.27, 3.402, 14.064], [4.188, 7.008, 16.126], [5.981, 3.181, 14.866], [5.715, 8.974, 16.392], [3.717, 8.734, 16.445], [0.257, 5.973, 15.017], [9.614, 5.631, 16.261], [3.328, 9.403, 14.93], [10.303, 8.617, 15.258], [8.461, 4.253, 15.579]]}, "run_times": ["melt and quench of 2 cells with the learned potential PET-MAD, 64 runs (172 atoms): 2,326 to 5,954 s each on 4 vCPUs (AMD EPYC, Intel Xeon).", "r²SCAN relaxation, 128 runs (172 atoms): 147 to 1,812 s each on 16 vCPUs (AMD EPYC, Intel Xeon).", "HSE06 single point, 4 runs (172 atoms): 486 to 867 s each on 16 vCPUs (AMD EPYC, Intel Xeon)."]}